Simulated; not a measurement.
{"material": "β-Al₀.₂₅Ga₁.₇₅O₃/β-Ga₂O₃ on β-Al₁.₂₅Ga₀.₇₅O₃(010)", "family": "junctions of β-Ga₂O₃'s alloys", "design": {"substrate": "beta-Al1.25Ga0.75O3", "face": "010", "first": "beta-Al0.25Ga1.75O3", "second": "beta-Ga2O3"}, "junction": "β-Al₀.₂₅Ga₁.₇₅O₃/β-Ga₂O₃ on β-Al₁.₂₅Ga₀.₇₅O₃(010)", "structure": "β-gallia", "substrate": "β-Al₁.₂₅Ga₀.₇₅O₃", "face": "(010)", "method": {"program": "dft", "version": "0.2.0 for most permittivities and relaxations of superlattices", "settings": "PAW at 520 eV. Each layer is relaxed in r²SCAN as a strained bulk crystal. Its band edges are those of a dielectric-dependent hybrid, which is PBE0 with its share of exact exchange set once to the inverse of the layer's electronic permittivity in r²SCAN. r²SCAN adds the shifts from a finer k-mesh and from spin–orbit coupling. The potentials at the atoms of an r²SCAN superlattice line up the two layers, whose middles are held while the interfaces relax, and the barriers are the mean of its two interfaces'."}, "check_against_measurements": {"summary": "The barrier for electrons was compared with 10 measured junctions of β-(Al,Ga)₂O₃ on β-Ga₂O₃ (Bhuiyan et al., 2020, 2021 and 2023; Wakabayashi et al., 2018), each a valence offset from photoemission plus measured gaps, with up to 52% Al, which was rounded to eighths. Its mean error was 0.07 eV in a value and 0.12 eV in a change between two junctions, but nine of the ten come from one laboratory and are uncertain by 0.15 to 0.2 eV, and four are on (100), which isn't offered here since its calculated value depends by up to 0.2 eV on where the alloy's cell is cut. The barrier for holes, on which the type of alignment rests, failed its check, and the face's effect, alloys with In or more Al, other substrates and the gaps are unchecked.", "properties": {"barrier for electrons": {"bar": "met", "least_change_taken_as_resolved": "0.2 eV"}}, "failed": {"barrier for holes": "an error in a change of 0.133 eV, against a bar of 0.06 and 0.125 for predicting no change"}}, "warnings": "An alloy is one small ordered cell, the interfaces are undoped, and the atoms don't vibrate. Whether a layer could be grown, or would relax its strain, separate or take another structure, is untested.", "definitions": "The barrier for electrons is the second layer's conduction edge less the first's, and that for holes is the first's valence edge less the second's. Of the four methods, the last is the result, and the only one that the check against measurements speaks of. The substrate only sets the lattice in the plane. Strain is positive under tension, against a lattice that in an alloy is interpolated linearly between calculated ones.", "barriers_from_the_first_layer_into_the_second_eV": {"r²SCAN": {"electrons": -0.24, "holes": 0.081}, "HSE06": {"electrons": -0.229, "holes": 0.076}, "dielectric-dependent hybrid": {"electrons": -0.262, "holes": 0.02}, "that hybrid with spin–orbit coupling": {"electrons": -0.262, "holes": 0.02}}, "calculated_alignment": "between straddling and staggered, as one barrier is under 0.1 eV", "layers": [{"material": "β-Al₀.₂₅Ga₁.₇₅O₃", "is_an_ordered_model_of_an_alloy": true, "strains_along_the_cell_vectors_in_the_plane_percent": [-1.64, -1.83], "principal_strains_in_the_plane_percent": [-1.9, -1.62], "strain_along_the_growth_percent": 0.91, "mean_bonds_A": {"Al–O": 1.931, "Ga–O": 1.98, "Ga–O in tetrahedra": 1.832}, "electronic_permittivity_r2scan": 3.64, "share_of_exact_exchange": 0.275, "orbitals_of_the_edges_r2scan": {"valence": {"O 2p": 0.984, "Ga 3d": 0.013}, "conduction": {"O 2s": 0.322, "O 2p": 0.028, "Al 3s": 0.039, "Ga 4s": 0.605, "Ga 4p": 0.006}}, "gap_eV": {"r²SCAN": 3.374, "HSE06": 4.518, "dielectric-dependent hybrid": 5.501, "that hybrid with spin–orbit coupling": 5.501}, "structure_before_relaxing_A": {"symbols": ["O", "O", "O", "O", "O", "O", "O", "O", "O", "O", "O", "O", "Al", "Ga", "Ga", "Ga", "Ga", "Ga", "Ga", "Ga"], "cell": [[5.69, 0.0, 0.0], [-2.888699, 11.621361, 0.0], [0.0, 0.0, 3.055388]], "positions": [[0.149265, 1.917525, 0.0], [2.703725, 2.010496, 0.0], [0.029535, 5.764195, 0.0], [2.771766, 5.857166, 0.0], [0.097576, 9.610866, 0.0], [2.652036, 9.703837, 0.0], [4.216115, 0.046485, 1.527694], [1.541925, 3.800185, 1.527694], [4.096386, 3.893156, 1.527694], [-1.295085, 7.728205, 1.527694], [1.259375, 7.821176, 1.527694], [-1.414815, 11.574876, 1.527694], [2.921182, 3.951263, 0.0], [-0.119882, 7.670099, 0.0], [1.324468, 1.859418, 1.527694], [1.476833, 9.761944, 1.527694], [4.263567, 1.045923, 0.0], [-1.462266, 10.575439, 0.0], [-0.017917, 4.764758, 1.527694], [2.819217, 6.856603, 1.527694]]}, "structure_after_relaxing_A": {"symbols": ["O", "O", "O", "O", "O", "O", "O", "O", "O", "O", "O", "O", "Al", "Ga", "Ga", "Ga", "Ga", "Ga", "Ga", "Ga"], "cell": [[5.69, 0.0, 0.0], [-2.888699, 11.621361, 0.0], [0.0, 0.0, 3.050652]], "positions": [[0.144264, 1.98163, 0.0], [2.713011, 2.065676, 0.0], [0.008918, 5.744897, 0.0], [2.789243, 5.785127, 0.0], [0.111511, 9.613214, 0.0], [2.669463, 9.686299, 0.0], [4.236304, 0.054725, 1.525326], [1.586739, 3.833431, 1.525326], [4.045525, 3.890978, 1.525326], [-1.320959, 7.732261, 1.525326], [1.251283, 7.793429, 1.525326], [-1.418413, 11.603882, 1.525326], [2.918077, 3.95391, 0.0], [-0.134275, 7.645613, 0.0], [1.334452, 1.884259, 1.525326], [1.489126, 9.758345, 1.525326], [4.263861, 1.067756, 0.0], [-1.449525, 10.587754, 0.0], [-0.033088, 4.729988, 1.525326], [2.807488, 6.800439, 1.525326]]}}, {"material": "β-Ga₂O₃", "is_an_ordered_model_of_an_alloy": false, "strains_along_the_cell_vectors_in_the_plane_percent": [-2.05, -2.28], "principal_strains_in_the_plane_percent": [-2.37, -2.02], "strain_along_the_growth_percent": 1.44, "mean_bonds_A": {"Ga–O": 1.983, "Ga–O in tetrahedra": 1.831}, "electronic_permittivity_r2scan": 3.74, "share_of_exact_exchange": 0.267, "orbitals_of_the_edges_r2scan": {"valence": {"O 2p": 0.984, "Ga 3d": 0.013}, "conduction": {"O 2s": 0.327, "O 2p": 0.013, "Ga 4s": 0.656}}, "gap_eV": {"r²SCAN": 3.214, "HSE06": 4.365, "dielectric-dependent hybrid": 5.259, "that hybrid with spin–orbit coupling": 5.26}, "structure_before_relaxing_A": {"symbols": ["O", "O", "O", "O", "O", "O", "O", "O", "O", "O", "O", "O", "Ga", "Ga", "Ga", "Ga", "Ga", "Ga", "Ga", "Ga"], "cell": [[5.69, 0.0, 0.0], [-2.888699, 11.621361, 0.0], [0.0, 0.0, 3.079725]], "positions": [[0.149265, 1.917525, 0.0], [2.703725, 2.010496, 0.0], [0.029535, 5.764195, 0.0], [2.771766, 5.857166, 0.0], [0.097576, 9.610866, 0.0], [2.652036, 9.703837, 0.0], [4.216115, 0.046485, 1.539862], [1.541925, 3.800185, 1.539862], [4.096386, 3.893156, 1.539862], [-1.295085, 7.728205, 1.539862], [1.259375, 7.821176, 1.539862], [-1.414815, 11.574876, 1.539862], [2.921182, 3.951263, 0.0], [-0.119882, 7.670099, 0.0], [1.324468, 1.859418, 1.539862], [1.476833, 9.761944, 1.539862], [4.263567, 1.045923, 0.0], [-1.462266, 10.575439, 0.0], [-0.017917, 4.764758, 1.539862], [2.819217, 6.856603, 1.539862]]}, "structure_after_relaxing_A": {"symbols": ["O", "O", "O", "O", "O", "O", "O", "O", "O", "O", "O", "O", "Ga", "Ga", "Ga", "Ga", "Ga", "Ga", "Ga", "Ga"], "cell": [[5.69, 0.0, 0.0], [-2.888699, 11.621361, 0.0], [0.0, 0.0, 3.082869]], "positions": [[0.138183, 1.94522, 0.0], [2.688431, 1.998475, 0.0], [0.010426, 5.767247, 0.0], [2.790875, 5.854114, 0.0], [0.11287, 9.622887, 0.0], [2.663118, 9.676142, 0.0], [4.235225, 0.043434, 1.541435], [1.557219, 3.812206, 1.541435], [4.107467, 3.865461, 1.541435], [-1.306167, 7.755901, 1.541435], [1.244081, 7.809155, 1.541435], [-1.433924, 11.577928, 1.541435], [2.934373, 3.951276, 0.0], [-0.133073, 7.670085, 0.0], [1.311277, 1.859404, 1.541435], [1.490024, 9.761957, 1.541435], [4.258181, 1.037391, 0.0], [-1.45688, 10.58397, 0.0], [-0.01253, 4.77329, 1.541435], [2.813831, 6.848072, 1.541435]]}}], "superlattice": {"thicknesses_A": {"β-Al₀.₂₅Ga₁.₇₅O₃": 10.7, "β-Ga₂O₃": 10.8}, "atoms_held": [2, 5, 9, 12, 16, 19, 22, 25, 29, 32, 36, 39, 44, 47, 50, 53, 58, 61, 64, 67, 71, 74, 78, 81, 85, 88, 93, 96, 100, 103, 107, 110, 113, 116, 121, 124, 127, 130, 135, 138], "structure_before_relaxing_A": {"symbols": ["O", "O", "O", "O", "O", "O", "O", "O", "O", "O", "O", "O", "O", "O", "O", "O", "O", "O", "O", "O", "O", "O", "O", "O", "O", "O", "O", "O", "O", "O", "O", "O", "O", "O", "O", "O", "O", "O", "O", "O", "O", "O", "Al", "Al", "Al", "Al", "Ga", "Ga", "Ga", "Ga", "Ga", "Ga", "Ga", "Ga", "Ga", "Ga", "Ga", "Ga", "Ga", "Ga", "Ga", "Ga", "Ga", "Ga", "Ga", "Ga", "Ga", "Ga", "Ga", "Ga", "O", "O", "O", "O", "O", "O", "O", "O", "O", "O", "O", "O", "O", "O", "O", "O", "O", "O", "O", "O", "O", "O", "O", "O", "O", "O", "O", "O", "O", "O", "O", "O", "O", "O", "O", "O", "O", "O", "O", "O", "O", "O", "Ga", "Ga", "Ga", "Ga", "Ga", "Ga", "Ga", "Ga", "Ga", "Ga", "Ga", "Ga", "Ga", "Ga", "Ga", "Ga", "Ga", "Ga", "Ga", "Ga", "Ga", "Ga", "Ga", "Ga", "Ga", "Ga", "Ga", "Ga"], "cell": [[5.69, 0.0, 0.0], [-2.888699, 11.621361, 0.0], [0.0, 0.0, 21.467324]], "positions": [[0.144264, 1.98163, 0.0], [0.144264, 1.98163, 3.050652], [0.144264, 1.98163, 6.101304], [0.144264, 1.98163, 9.151956], [2.713011, 2.065676, 3.050652], [2.713011, 2.065676, 6.101304], [2.713011, 2.065676, 9.151956], [0.008918, 5.744897, 0.0], [0.008918, 5.744897, 3.050652], [0.008918, 5.744897, 6.101304], [0.008918, 5.744897, 9.151956], [2.789243, 5.785127, 3.050652], [2.789243, 5.785127, 6.101304], [2.789243, 5.785127, 9.151956], [0.111511, 9.613214, 0.0], [0.111511, 9.613214, 3.050652], [0.111511, 9.613214, 6.101304], [0.111511, 9.613214, 9.151956], [2.669463, 9.686299, 3.050652], [2.669463, 9.686299, 6.101304], [2.669463, 9.686299, 9.151956], [4.236304, 0.054725, 1.525326], [4.236304, 0.054725, 4.575978], [4.236304, 0.054725, 7.62663], [1.586739, 3.833431, 1.525326], [1.586739, 3.833431, 4.575978], [1.586739, 3.833431, 7.62663], [1.586739, 3.833431, 10.677282], [4.045525, 3.890978, 1.525326], [4.045525, 3.890978, 4.575978], [4.045525, 3.890978, 7.62663], [-1.320959, 7.732261, 1.525326], [-1.320959, 7.732261, 4.575978], [-1.320959, 7.732261, 7.62663], [-1.320959, 7.732261, 10.677282], [1.251283, 7.793429, 1.525326], [1.251283, 7.793429, 4.575978], [1.251283, 7.793429, 7.62663], [-1.418413, 11.603882, 1.525326], [-1.418413, 11.603882, 4.575978], [-1.418413, 11.603882, 7.62663], [-1.418413, 11.603882, 10.677282], [2.918077, 3.95391, 0.0], [2.918077, 3.95391, 3.050652], [2.918077, 3.95391, 6.101304], [2.918077, 3.95391, 9.151956], [-0.134275, 7.645613, 3.050652], [-0.134275, 7.645613, 6.101304], [-0.134275, 7.645613, 9.151956], [1.334452, 1.884259, 1.525326], [1.334452, 1.884259, 4.575978], [1.334452, 1.884259, 7.62663], [1.489126, 9.758345, 1.525326], [1.489126, 9.758345, 4.575978], [1.489126, 9.758345, 7.62663], [1.489126, 9.758345, 10.677282], [4.263861, 1.067756, 0.0], [4.263861, 1.067756, 3.050652], [4.263861, 1.067756, 6.101304], [4.263861, 1.067756, 9.151956], [-1.449525, 10.587754, 3.050652], [-1.449525, 10.587754, 6.101304], [-1.449525, 10.587754, 9.151956], [-0.033088, 4.729988, 1.525326], [-0.033088, 4.729988, 4.575978], [-0.033088, 4.729988, 7.62663], [2.807488, 6.800439, 1.525326], [2.807488, 6.800439, 4.575978], [2.807488, 6.800439, 7.62663], [2.807488, 6.800439, 10.677282], [0.138183, 1.94522, 12.218716], [0.138183, 1.94522, 15.301585], [0.138183, 1.94522, 18.384454], [2.688431, 1.998475, 12.218716], [2.688431, 1.998475, 15.301585], [2.688431, 1.998475, 18.384454], [2.688431, 1.998475, -0.0], [0.010426, 5.767247, 12.218716], [0.010426, 5.767247, 15.301585], [0.010426, 5.767247, 18.384454], [2.790875, 5.854114, 12.218716], [2.790875, 5.854114, 15.301585], [2.790875, 5.854114, 18.384454], [2.790875, 5.854114, -0.0], [0.11287, 9.622887, 12.218716], [0.11287, 9.622887, 15.301585], [0.11287, 9.622887, 18.384454], [2.663118, 9.676142, 12.218716], [2.663118, 9.676142, 15.301585], [2.663118, 9.676142, 18.384454], [2.663118, 9.676142, -0.0], [4.235225, 0.043434, 10.677282], [4.235225, 0.043434, 13.760151], [4.235225, 0.043434, 16.84302], [4.235225, 0.043434, 19.925889], [1.557219, 3.812206, 13.760151], [1.557219, 3.812206, 16.84302], [1.557219, 3.812206, 19.925889], [4.107467, 3.865461, 10.677282], [4.107467, 3.865461, 13.760151], [4.107467, 3.865461, 16.84302], [4.107467, 3.865461, 19.925889], [-1.306167, 7.755901, 13.760151], [-1.306167, 7.755901, 16.84302], [-1.306167, 7.755901, 19.925889], [1.244081, 7.809155, 10.677282], [1.244081, 7.809155, 13.760151], [1.244081, 7.809155, 16.84302], [1.244081, 7.809155, 19.925889], [-1.433924, 11.577928, 13.760151], [-1.433924, 11.577928, 16.84302], [-1.433924, 11.577928, 19.925889], [2.934373, 3.951276, 12.218716], [2.934373, 3.951276, 15.301585], [2.934373, 3.951276, 18.384454], [-0.133073, 7.670085, 12.218716], [-0.133073, 7.670085, 15.301585], [-0.133073, 7.670085, 18.384454], [-0.133073, 7.670085, -0.0], [1.311277, 1.859404, 10.677282], [1.311277, 1.859404, 13.760151], [1.311277, 1.859404, 16.84302], [1.311277, 1.859404, 19.925889], [1.490024, 9.761957, 13.760151], [1.490024, 9.761957, 16.84302], [1.490024, 9.761957, 19.925889], [4.258181, 1.037391, 12.218716], [4.258181, 1.037391, 15.301585], [4.258181, 1.037391, 18.384454], [-1.45688, 10.58397, 12.218716], [-1.45688, 10.58397, 15.301585], [-1.45688, 10.58397, 18.384454], [-1.45688, 10.58397, -0.0], [-0.01253, 4.77329, 10.677282], [-0.01253, 4.77329, 13.760151], [-0.01253, 4.77329, 16.84302], [-0.01253, 4.77329, 19.925889], [2.813831, 6.848072, 13.760151], [2.813831, 6.848072, 16.84302], [2.813831, 6.848072, 19.925889]]}, "structure_after_relaxing_A": {"symbols": ["O", "O", "O", "O", "O", "O", "O", "O", "O", "O", "O", "O", "O", "O", "O", "O", "O", "O", "O", "O", "O", "O", "O", "O", "O", "O", "O", "O", "O", "O", "O", "O", "O", "O", "O", "O", "O", "O", "O", "O", "O", "O", "Al", "Al", "Al", "Al", "Ga", "Ga", "Ga", "Ga", "Ga", "Ga", "Ga", "Ga", "Ga", "Ga", "Ga", "Ga", "Ga", "Ga", "Ga", "Ga", "Ga", "Ga", "Ga", "Ga", "Ga", "Ga", "Ga", "Ga", "O", "O", "O", "O", "O", "O", "O", "O", "O", "O", "O", "O", "O", "O", "O", "O", "O", "O", "O", "O", "O", "O", "O", "O", "O", "O", "O", "O", "O", "O", "O", "O", "O", "O", "O", "O", "O", "O", "O", "O", "O", "O", "Ga", "Ga", "Ga", "Ga", "Ga", "Ga", "Ga", "Ga", "Ga", "Ga", "Ga", "Ga", "Ga", "Ga", "Ga", "Ga", "Ga", "Ga", "Ga", "Ga", "Ga", "Ga", "Ga", "Ga", "Ga", "Ga", "Ga", "Ga"], "cell": [[5.69, 0.0, 0.0], [-2.888699, 11.621361, 0.0], [0.0, 0.0, 21.467324]], "positions": [[0.14609, 1.952685, -0.008828], [0.145749, 1.974609, 3.046158], [0.144264, 1.98163, 6.101304], [0.145852, 1.960399, 9.152642], [2.713023, 2.06593, 3.046441], [2.713011, 2.065676, 6.101304], [2.710848, 2.057635, 9.148699], [0.011648, 5.761092, -0.002942], [0.008862, 5.746029, 3.049188], [0.008918, 5.744897, 6.101304], [0.01386, 5.760201, 9.147967], [2.786153, 5.786607, 3.047191], [2.789243, 5.785127, 6.101304], [2.790044, 5.791199, 9.158054], [0.110396, 9.615929, -0.011], [0.110997, 9.612254, 3.049157], [0.111511, 9.613214, 6.101304], [0.111742, 9.617597, 9.155691], [2.667379, 9.689075, 3.047438], [2.669463, 9.686299, 6.101304], [2.667148, 9.683905, 9.159765], [4.231989, 0.051543, 1.518237], [4.236304, 0.054725, 4.575978], [4.235721, 0.053581, 7.627215], [1.580282, 3.831551, 1.519732], [1.586739, 3.833431, 4.575978], [1.584328, 3.832931, 7.626638], [1.572112, 3.82184, 10.635161], [4.041734, 3.898877, 1.526485], [4.045525, 3.890978, 4.575978], [4.044423, 3.895693, 7.621211], [-1.322164, 7.734083, 1.520129], [-1.320959, 7.732261, 4.575978], [-1.321604, 7.735485, 7.62747], [-1.313964, 7.741997, 10.685496], [1.25133, 7.797383, 1.519877], [1.251283, 7.793429, 4.575978], [1.252113, 7.797269, 7.62751], [-1.417615, 11.595417, 1.517678], [-1.418413, 11.603882, 4.575978], [-1.418688, 11.597907, 7.629497], [-1.42379, 11.591567, 10.691187], [2.908993, 3.951592, 0.01071], [2.916804, 3.953801, 3.052744], [2.918077, 3.95391, 6.101304], [2.909973, 3.951208, 9.134624], [-0.13526, 7.647979, 3.047747], [-0.134275, 7.645613, 6.101304], [-0.133803, 7.657499, 9.15287], [1.332608, 1.875515, 1.517671], [1.334452, 1.884259, 4.575978], [1.33414, 1.877266, 7.628297], [1.490298, 9.759086, 1.518478], [1.489126, 9.758345, 4.575978], [1.490301, 9.76046, 7.628343], [1.489248, 9.759999, 10.689175], [4.256964, 1.058273, -0.013958], [4.262429, 1.063395, 3.045915], [4.263861, 1.067756, 6.101304], [4.258862, 1.061213, 9.157991], [-1.449488, 10.587179, 3.0484], [-1.449525, 10.587754, 6.101304], [-1.452387, 10.586805, 9.158804], [-0.035976, 4.737637, 1.519474], [-0.033088, 4.729988, 4.575978], [-0.034124, 4.734235, 7.628535], [2.806314, 6.801463, 1.519594], [2.807488, 6.800439, 4.575978], [2.80729, 6.802461, 7.626953], [2.809955, 6.82213, 10.675078], [0.137687, 1.964191, 12.219961], [0.138183, 1.94522, 15.301585], [0.137186, 1.95944, 18.38655], [2.692202, 2.00649, 12.218076], [2.688431, 1.998475, 15.301585], [2.691602, 2.007037, 18.387606], [2.710221, 2.057589, -0.004361], [0.004272, 5.751431, 12.215045], [0.010426, 5.767247, 15.301585], [0.002442, 5.752711, 18.392278], [2.789118, 5.846818, 12.226264], [2.790875, 5.854114, 15.301585], [2.787421, 5.847823, 18.379601], [2.787814, 5.79249, -0.014015], [0.111811, 9.618097, 12.22165], [0.11287, 9.622887, 15.301585], [0.111915, 9.617565, 18.385471], [2.664642, 9.682155, 12.226139], [2.663118, 9.676142, 15.301585], [2.663114, 9.682935, 18.381622], [2.665542, 9.683521, -0.015655], [4.236126, 0.04899, 10.686865], [4.235735, 0.044177, 13.76122], [4.235225, 0.043434, 16.84302], [4.231786, 0.04824, 19.922041], [1.560211, 3.812627, 13.759212], [1.557219, 3.812206, 16.84302], [1.567334, 3.820318, 19.974009], [4.07563, 3.879912, 10.621298], [4.10804, 3.860882, 13.756047], [4.107467, 3.865461, 16.84302], [4.072619, 3.882386, 19.986641], [-1.305085, 7.752521, 13.760711], [-1.306167, 7.755901, 16.84302], [-1.313766, 7.741715, 19.923388], [1.248083, 7.801525, 10.685827], [1.243916, 7.806527, 13.760234], [1.244081, 7.809155, 16.84302], [1.247517, 7.80094, 19.922365], [-1.432597, 11.583777, 13.763355], [-1.433924, 11.577928, 16.84302], [-1.424078, 11.58977, 19.91884], [2.94491, 3.952197, 12.201669], [2.934373, 3.951276, 15.301585], [2.943528, 3.952967, 18.400587], [-0.133827, 7.657982, 12.218927], [-0.133073, 7.670085, 15.301585], [-0.134818, 7.660043, 18.387523], [-0.135364, 7.658231, -0.006968], [1.321833, 1.872266, 10.686434], [1.313155, 1.86636, 13.761881], [1.311277, 1.859404, 16.84302], [1.319944, 1.871462, 19.922825], [1.488837, 9.760451, 13.762135], [1.490024, 9.761957, 16.84302], [1.489027, 9.759542, 19.919636], [4.263246, 1.043102, 12.224659], [4.258181, 1.037391, 15.301585], [4.261557, 1.040258, 18.381957], [-1.453476, 10.586094, 12.225566], [-1.45688, 10.58397, 15.301585], [-1.453776, 10.584174, 18.38407], [-1.453448, 10.586797, -0.01384], [-0.022529, 4.750657, 10.674838], [-0.011572, 4.768642, 13.762346], [-0.01253, 4.77329, 16.84302], [-0.024788, 4.753731, 19.935057], [2.814182, 6.846145, 13.761151], [2.813831, 6.848072, 16.84302], [2.809806, 6.82211, 19.933768]]}}, "run_times": ["r²SCAN relaxation of a strained layer in the DFT code, 2 runs (20 atoms): 28 to 62 s each on 16 vCPUs (AMD EPYC, Intel Xeon).", "r²SCAN bands and permittivity of a strained layer in the DFT code, 2 runs (20 atoms): 140 to 201 s each on 16 vCPUs (AMD EPYC, Intel Xeon).", "r²SCAN, HSE06, dielectric-dependent hybrid and spin–orbit levels of a strained layer in the DFT code, 2 runs (20 atoms): 87 to 143 s each on 16 vCPUs (Intel Xeon).", "r²SCAN relaxation of the superlattice (140 atoms): 285 s on 16 vCPUs (AMD EPYC)."]}